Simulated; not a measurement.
{"formula": "Tb11Ni4In9", "space_group": "Cmmm", "property": "Bader charges", "method": {"name": "r²SCAN, with Bader's analysis of the density", "program": "our DFT code", "known_error": "In our tests on ten compounds of lanthanides with 4f in the core, our DFT code's charge on the lanthanide was 0.03 to 0.08 e higher than VASP's, and no other element's differed by more."}, "notes": ["Sites are numbered by element in the order of the structure's list, and are given only where an element's atoms differ by 0.05 e or more.", "A Bader charge is not an oxidation state: in a salt it's usually smaller, and in an alloy it also counts how the atoms share the space.", "Our own script averages the atoms' charges, and gives any maximum of the density on a bond between two like atoms of a non-metal or metalloid to those atoms.", "Electrons between the atoms, as in an electride, count as an atom's unless the density has a maximum there.", "The remaining notes are on the crystal's structure and ground state.", "Tb is calculated as trivalent, with its 4f electrons held in the core, so their moment and levels are left out. Its PAW file is pslibrary's, regenerated with an added f projector that was set by agreement with VASP."], "values": {"mean_charges_e": {"Tb": 1.32, "Ni": -1.28, "In": -1.05}, "charges_of_unlike_sites_e": {"Tb1": 1.24, "Tb2": 1.42, "Tb3": 1.24, "Tb4": 1.42, "Tb5": 1.29, "In1": -0.85, "In2": -1.07, "In3": -1.07}, "mean_basin_volumes_Å3": {"Tb": 19.2, "Ni": 20.7, "In": 30.4}}, "structure": {"cell": {"a": 14.419, "b": 21.649, "c": 3.634}, "sites": [["Tb", "2a", 0, 0, 0], ["Tb", "4g", 0.3128, 0, 0], ["Tb", "4i", 0, 0.161, 0], ["Tb", "4i", 0, 0.3747, 0], ["Tb", "8p", 0.248, 0.1686, 0], ["Ni", "8q", 0.1523, 0.3987, 0.5], ["In", "2c", 0.5, 0, 0.5], ["In", "8q", 0.104, 0.2639, 0.5], ["In", "8q", 0.1491, 0.0705, 0.5]], "relaxed_in": "r²SCAN", "starting_structure": "a calculated one from the Materials Project"}, "ground_state": {"method": "r²SCAN", "program": "our DFT code", "energy_above_hull_meV_per_atom": 0, "magnetic_order_without_4f_moments": "none"}, "run_times": {"this_property": ["Our DFT code, r²SCAN single point with Bader charges (24 atoms, 168 k-points): 48 s on 16 vCPUs (AMD EPYC)."]}}